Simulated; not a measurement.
{"property": "hyperfine couplings of a paramagnetic defect, as ESR and ENDOR would see them", "host": "crystalline InGaZnO₄, with Ga and Zn ordered in rows", "formula": "InGaZnO4", "defect": "Al on a site of Ga next to an interstitial F", "symbol": "Al_Ga–F_i", "charge": 2, "spin_S": "3/2", "method": "Every coupling is calculated by DFT, and not measured, in the plane-wave PAW program VASP 6.6.1 (a patched build), with the tensors as in Szász, Hornos, Marsman and Gali (Phys. Rev. B 88, 075202). Each is under its method's name: the screened hybrid HSE06; DD-PBE0, an unscreened hybrid with a share of 1/ε∞ = 0.247 of exact exchange (with ε∞ from r²SCAN in our DFT code); the meta-GGA r²SCAN; or the GGA PBEsol. With less exact exchange a trapped carrier tends to spread further. The cell has 168 sites, on r²SCAN's lattice from our DFT code, with the Γ point alone, a cutoff of 405 eV and the PAW files Al_GW, F, Ga_d_GW, In_d, O and Zn_GW. The starting structure and the spin came from an earlier search over sites, shapes and spins, in r²SCAN and HSE06 in our DFT code. HSE06 relaxed it at that spin, aiming at forces under 0.05 eV/Å. Each method was then made self-consistent at that one structure and spin, from HSE06's orbitals. The contact term includes VASP's perturbative term for the core's polarisation at F and O, which VASP finds with a GGA's potential in every method. It leaves out the frozen core's polarisation at Al, Ga, In and Zn. No zero-field splitting is given, since this method can't give one for spins on heavier atoms or on separate anions. The calculation is scalar-relativistic, with no spin–orbit coupling, and so has no g shift and no orbital term. It has no vibrations either. Nuclear spins, moments and abundances are from EasySpin's table, after Stone (IAEA INDC(NDS)-0658 and 0650). For Zn the quadrupole moment is from Stone's later table (INDC(NDS)-0833).", "lab_check": "For nuclei other than transition-metal guests' own, the method passed its check against 73 measured couplings of 45 centres: HSE06's median error in a coupling's size was 7%, with 65 within 30%. DD-PBE0's was 7%, r²SCAN's 10% and PBEsol's 19%. HSE06's median error in 16 measured quadrupole couplings' sizes was 8%, and 58 of 71 centres had the point group of their source's model. Signs weren't checked, and many of the measured values were read from abstracts or from others' tables. Another 8 measured centres have no finished calculation.", "known_error": "In tests in HSE06 on a few centres, the largest coupling of the atom with the most spin changed by up to 7% in a cell twice as large (5 centres, in SiC, AlN, Si₃N₄ and HfO₂), by up to 3% with a higher cutoff and finer grids (9 centres), and by under 1% when relaxed further (10). In the first two of those tests, weaker couplings changed by up to 11% and 6%. All of those were at the Γ point. For five more centres in smaller cells of InGaZnO₄, In₂O₃ and ZnO, three of them at a mean-value point, the higher cutoff and finer grids changed none by over 4%. In narrower gaps the spin reaches further, and the errors are larger: for Se⁺ in Si, in PBEsol, 512 sites on a mesh changed the nearest Si's coupling by about 20%, and a weaker one by over a factor of two. Each PAW file was tested on a few small radicals or free ions, against all-electron X2C in PySCF in the same functional, with the coupling's operator by our own code. Each isotope below has VASP's error in a for the worst test with s-like spin, and for the worst with pure p or d spin, whose a comes from polarisation alone, where there was such a test. Those errors are percentages of the all-electron HSE06 value, and a positive one lies on the side away from zero. With p or d spin, much of r²SCAN's and PBEsol's difference from HSE06 in a is this error in the core's treatment, so b and the atoms' spins compare the functionals more fairly. The field gradients weren't tested in that way. Quadrupole couplings of B, Zn, Ga, Ge and In may be somewhat off. Searching 61 defects again, with three times the random moves, found a lower state at 7 of their 183 stable charges (4%).", "definitions": "Couplings are for H = S·A·I, with the state's whole spin S, and include the sign of the isotope's magnetic moment. The isotropic part a is the contact term. The axial part b is half of the dipolar principal value of largest size, so an axial tensor has a + 2b along its axis and a − b across it. At g = 2, 28.0 MHz splits a line by 1 mT. Vzz is the electric field gradient's principal value of largest size, and η is |Vxx − Vyy|/|Vzz|. In the methods other than HSE06, b and Vzz are from the principal values whose axes lie nearest to HSE06's. An atom's spin is the net spin, in electrons, of all the space that is nearer to it than to any other atom, so a vacancy's is shared among its neighbours. The parts by angular momentum are those within its PAW sphere, which misses much of a diffuse orbital and can take in some of a neighbour's. Places are in Å from the defect's middle. They and the axes are in the Cartesian frame of the primitive cell below. A small v is a vacancy.", "notes": ["The quadrupole coupling of Al may be somewhat too small, through its PAW file."], "structure_in_HSE06": {"in_words": "One Al lies on a 5-fold site of Ga, with 5 O at 1.82 to 1.96 Å and 1 F at 1.84 Å. One F lies between the sites, with 1 Al at 1.84 Å, 2 Zn at 2.01 to 2.03 Å and 4 O at 2.28 to 2.61 Å. Those two atoms are 1.84 Å apart.", "atoms_as_element_x_y_z_spin": ["Al 0.79 0.46 -0.01 -0.01", "F -0.79 -0.46 0.01 0.03", "O 2.37 1.36 -0.22 0.00", "O 0.80 0.45 1.87 0.05", "O -0.61 1.81 -0.24 0.66", "O 1.26 -1.43 -0.17 0.73", "O 0.81 0.42 -1.97 0.03", "Zn -2.64 0.33 0.08 0.00", "Zn -1.02 -2.47 0.09 0.00", "O -2.88 -1.70 -0.44 0.24", "O -2.48 0.44 2.05 0.01", "O -0.83 -2.41 2.06 0.01", "O -2.56 0.40 -2.12 0.00", "O -0.89 -2.45 -2.12 0.00", "Ga 2.43 1.38 -2.32 0.00", "O -0.78 3.30 -2.09 0.27", "O -4.10 -2.40 -2.33 0.69"]}, "spin_on_all_atoms_by_element": {"HSE06": {"Al": -0.01, "F": 0.03, "Ga": -0.04, "In": -0.01, "O": 3.01, "Zn": 0.03}, "DD-PBE0": {"Al": -0.01, "F": 0.03, "Ga": -0.04, "In": -0.01, "O": 3.0, "Zn": 0.03}, "r²SCAN": {"Al": -0.01, "F": 0.03, "Ga": -0.04, "In": -0.01, "O": 2.92, "Zn": 0.11}, "PBEsol": {"Al": -0.01, "F": 0.03, "Ga": -0.02, "In": 0.0, "O": 2.81, "Zn": 0.19}}, "isotopes": {"¹⁹F": {"I": "1/2", "γ/2π_MHz/T": 40.078, "natural_abundance_percent": 100.0, "tests_on_radicals": {"with s-like spin": {"all_electron_a_in_HSE06_MHz": 999, "VASP's_error_percent": {"HSE06": -1, "r²SCAN": 7, "PBEsol": 0}}, "with pure p spin": {"all_electron_a_in_HSE06_MHz": 153, "VASP's_error_percent": {"HSE06": 32, "r²SCAN": 205, "PBEsol": 59}}, "VASP's_error_in_b_in_HSE06_percent": 1}}, "²⁷Al": {"I": "5/2", "γ/2π_MHz/T": 11.103, "Q_barn": 0.1466, "natural_abundance_percent": 100.0, "tests_on_radicals": {"with s-like spin": {"all_electron_a_in_HSE06_MHz": 640, "VASP's_error_percent": {"HSE06": -1, "r²SCAN": -5, "PBEsol": 0}}, "with pure p spin": {"all_electron_a_in_HSE06_MHz": -118, "VASP's_error_percent": {"HSE06": 4, "r²SCAN": 11, "PBEsol": -4}}, "VASP's_error_in_b_in_HSE06_percent": 0}}, "¹⁷O": {"I": "5/2", "γ/2π_MHz/T": -5.774, "Q_barn": -0.0256, "natural_abundance_percent": 0.038, "tests_on_radicals": {"with s-like spin": {"all_electron_a_in_HSE06_MHz": -275, "VASP's_error_percent": {"HSE06": 3, "r²SCAN": 15, "PBEsol": 6}}, "with pure p spin": {"all_electron_a_in_HSE06_MHz": -58.8, "VASP's_error_percent": {"HSE06": 5, "r²SCAN": 69, "PBEsol": 19}}, "VASP's_error_in_b_in_HSE06_percent": 2}}, "⁶⁹Ga": {"I": "3/2", "γ/2π_MHz/T": 10.248, "Q_barn": 0.171, "natural_abundance_percent": 60.108, "tests_on_radicals": {"with s-like spin": {"all_electron_a_in_HSE06_MHz": 1783, "VASP's_error_percent": {"HSE06": -1, "r²SCAN": -3, "PBEsol": 0}}, "with pure p spin": {"all_electron_a_in_HSE06_MHz": -310, "VASP's_error_percent": {"HSE06": 22, "r²SCAN": 31, "PBEsol": 5}}, "VASP's_error_in_b_in_HSE06_percent": -2}}, "⁶⁷Zn": {"I": "5/2", "γ/2π_MHz/T": 2.669, "Q_barn": 0.122, "natural_abundance_percent": 4.1, "tests_on_radicals": {"with s-like spin": {"all_electron_a_in_HSE06_MHz": 577, "VASP's_error_percent": {"HSE06": -2, "r²SCAN": -1, "PBEsol": 0}}, "VASP's_error_in_b_in_HSE06_percent": 3}}, "¹¹⁵In": {"I": "9/2", "γ/2π_MHz/T": 9.386, "Q_barn": 0.77, "natural_abundance_percent": 95.71, "tests_on_radicals": {"with s-like spin": {"all_electron_a_in_HSE06_MHz": 3007, "VASP's_error_percent": {"HSE06": -3, "r²SCAN": 0, "PBEsol": 1}}, "with pure p spin": {"all_electron_a_in_HSE06_MHz": -489, "VASP's_error_percent": {"HSE06": -3, "r²SCAN": 2, "PBEsol": -2}}, "VASP's_error_in_b_in_HSE06_percent": 0}}}, "about_the_shells": "No symmetry was imposed on the runs. The approximate point group has those of the crystal's operations that keep the nearby atoms within 0.07 Å (0.2 Å in a flexible network, if its bonds match), and the main spins and their couplings within 15%, in HSE06 or on a mesh if one was run. Spins and tensors are averaged over it, since the supercell and its k-point often have less symmetry than the defect. Where they split like nuclei by more than that, the group found is too low. A shell is the nuclei of one element that lie about as far from the defect's middle and whose principal values match within about 5% of the largest, by symmetry or by chance. Its values are their mean, and its place, neighbours and axis are those of one of them. Only the defect's own atoms, those with the most spin and the most strongly coupled are given, and none that lies nearly as close to the defect's image in the next cell. The values are for one frozen structure, whose spin can be gathered on fewer atoms than ESR finds. A real centre that hops or tunnels between like distortions shows their average, and one on another of the host's sites may differ.", "approximate_point_group": "C1", "shells": [{"nucleus": "¹⁹F", "count": 1, "role": "the defect's own", "place_Å": "-0.79 -0.46 0.01", "from_the_nearest_atom_with_the_most_spin_Å": 2.28, "neighbours": "1 Al at 1.84 Å and 2 Zn at 2.01 to 2.03 Å", "spin_on_each_atom": {"HSE06": 0.026, "DD-PBE0": 0.026, "r²SCAN": 0.028, "PBEsol": 0.03}, "spin_in_its_sphere_in_HSE06": {"p": 0.026}, "isotropic_a_MHz": {"HSE06": 8.31, "DD-PBE0": 8.41, "r²SCAN": -0.06, "PBEsol": -9.88}, "core's_part_of_a_in_HSE06_MHz": -13.1, "axial_b_MHz": {"HSE06": -10.9, "DD-PBE0": -10.9, "r²SCAN": -12.0, "PBEsol": -11.7}, "principal_values_in_HSE06_MHz": [28.2, -13.5, 10.2]}, {"nucleus": "²⁷Al", "count": 1, "role": "the defect's own", "place_Å": "0.79 0.46 -0.01", "from_the_nearest_atom_with_the_most_spin_Å": 1.96, "neighbours": "5 O at 1.82 to 1.96 Å and 1 F at 1.84 Å", "spin_on_each_atom": {"HSE06": -0.008, "DD-PBE0": -0.008, "r²SCAN": -0.008, "PBEsol": -0.005}, "spin_in_its_sphere_in_HSE06": {"s": -0.003, "p": -0.005, "d": -0.001}, "isotropic_a_MHz": {"HSE06": -9.76, "DD-PBE0": -9.68, "r²SCAN": -9.45, "PBEsol": -7.67}, "axial_b_MHz": {"HSE06": 0.64, "DD-PBE0": 0.65, "r²SCAN": 0.49, "PBEsol": 0.42}, "principal_values_in_HSE06_MHz": [-10.7, -10.1, -8.47], "axis_of_b_in_HSE06": "-0.51 0.86 -0.01", "quadrupole_coupling_eQVzz/h_MHz": {"HSE06": 7.81, "DD-PBE0": 7.83, "r²SCAN": 6.53, "PBEsol": 5.76}, "η_in_HSE06": 0.54}, {"nucleus": "¹⁷O", "count": 1, "role": "the one with the most spin in HSE06", "place_Å": "1.26 -1.43 -0.17", "neighbours": "1 Ga at 1.85 Å and 1 Al at 1.96 Å", "spin_on_each_atom": {"HSE06": 0.734, "DD-PBE0": 0.737, "r²SCAN": 0.614, "PBEsol": 0.484}, "spin_in_its_sphere_in_HSE06": {"s": 0.011, "p": 0.608}, "isotropic_a_MHz": {"HSE06": -16.6, "DD-PBE0": -16.2, "r²SCAN": -27.2, "PBEsol": -8.0}, "core's_part_of_a_in_HSE06_MHz": 32.4, "axial_b_MHz": {"HSE06": -37.9, "DD-PBE0": -38.1, "r²SCAN": -32.0, "PBEsol": -24.1}, "principal_values_in_HSE06_MHz": [-92.4, 21.4, 21.3], "axis_of_b_in_HSE06": "-0.37 0.02 0.93", "quadrupole_coupling_eQVzz/h_MHz": {"HSE06": -12.0, "DD-PBE0": -12.1, "r²SCAN": -9.31, "PBEsol": -6.12}, "η_in_HSE06": 0.35}, {"nucleus": "¹⁷O", "count": 1, "place_Å": "-4.10 -2.40 -2.33", "from_the_nearest_atom_with_the_most_spin_Å": 5.87, "neighbours": "1 Ga at 1.91 Å and 2 Zn at 2.04 Å", "spin_on_each_atom": {"HSE06": 0.693, "DD-PBE0": 0.695, "r²SCAN": 0.582, "PBEsol": 0.456}, "spin_in_its_sphere_in_HSE06": {"s": 0.012, "p": 0.582}, "isotropic_a_MHz": {"HSE06": -17.5, "DD-PBE0": -17.1, "r²SCAN": -26.5, "PBEsol": -7.42}, "core's_part_of_a_in_HSE06_MHz": 31.4, "axial_b_MHz": {"HSE06": -36.4, "DD-PBE0": -36.5, "r²SCAN": -30.9, "PBEsol": -23.5}, "principal_values_in_HSE06_MHz": [-90.2, 18.9, 18.9], "axis_of_b_in_HSE06": "0.27 0.17 0.95", "quadrupole_coupling_eQVzz/h_MHz": {"HSE06": -10.4, "DD-PBE0": -10.4, "r²SCAN": -8.05, "PBEsol": -5.39}, "η_in_HSE06": 0.21}, {"nucleus": "¹⁷O", "count": 1, "place_Å": "-0.61 1.81 -0.24", "from_the_nearest_atom_with_the_most_spin_Å": 3.74, "neighbours": "1 Ga at 1.84 Å and 1 Al at 1.96 Å", "spin_on_each_atom": {"HSE06": 0.656, "DD-PBE0": 0.658, "r²SCAN": 0.562, "PBEsol": 0.465}, "spin_in_its_sphere_in_HSE06": {"s": 0.011, "p": 0.551}, "isotropic_a_MHz": {"HSE06": -16.8, "DD-PBE0": -16.3, "r²SCAN": -26.2, "PBEsol": -8.75}, "core's_part_of_a_in_HSE06_MHz": 29.5, "axial_b_MHz": {"HSE06": -34.4, "DD-PBE0": -34.5, "r²SCAN": -29.6, "PBEsol": -23.6}, "principal_values_in_HSE06_MHz": [-85.6, 17.7, 17.6], "axis_of_b_in_HSE06": "-0.17 -0.42 0.89", "quadrupole_coupling_eQVzz/h_MHz": {"HSE06": -10.4, "DD-PBE0": -10.5, "r²SCAN": -8.23, "PBEsol": -5.84}, "η_in_HSE06": 0.38}, {"nucleus": "⁶⁹Ga", "count": 1, "place_Å": "-2.46 -1.45 -2.48", "from_the_nearest_atom_with_the_most_spin_Å": 4.38, "neighbours": "5 O at 1.89 to 2.10 Å", "spin_on_each_atom": {"HSE06": -0.013, "DD-PBE0": -0.013, "r²SCAN": -0.011, "PBEsol": -0.006}, "spin_in_its_sphere_in_HSE06": {"s": -0.006, "p": -0.01}, "isotropic_a_MHz": {"HSE06": -32.4, "DD-PBE0": -32.3, "r²SCAN": -29.4, "PBEsol": -23.2}, "axial_b_MHz": {"HSE06": -0.85, "DD-PBE0": -0.86, "r²SCAN": -0.69, "PBEsol": -0.32}, "principal_values_in_HSE06_MHz": [-34.1, -31.8, -31.3], "axis_of_b_in_HSE06": "-0.59 -0.34 0.73", "quadrupole_coupling_eQVzz/h_MHz": {"HSE06": 12.9, "DD-PBE0": 12.9, "r²SCAN": 10.4, "PBEsol": 8.52}, "η_in_HSE06": 0.11}, {"nucleus": "⁶⁷Zn", "count": 1, "place_Å": "-0.86 1.38 -2.51", "from_the_nearest_atom_with_the_most_spin_Å": 4.23, "neighbours": "4 O at 1.94 to 2.00 Å", "spin_on_each_atom": {"HSE06": 0.001, "DD-PBE0": 0.001, "r²SCAN": 0.013, "PBEsol": 0.021}, "spin_in_its_sphere_in_HSE06": {"s": -0.006, "p": -0.006, "d": 0.013}, "isotropic_a_MHz": {"HSE06": -7.72, "DD-PBE0": -7.67, "r²SCAN": -7.34, "PBEsol": -5.19}, "axial_b_MHz": {"HSE06": 0.41, "DD-PBE0": 0.42, "r²SCAN": 0.71, "PBEsol": 0.87}, "principal_values_in_HSE06_MHz": [-8.36, -7.9, -6.89], "axis_of_b_in_HSE06": "0.07 -0.34 0.94", "quadrupole_coupling_eQVzz/h_MHz": {"HSE06": -5.64, "DD-PBE0": -5.66, "r²SCAN": -4.69, "PBEsol": -4.47}, "η_in_HSE06": 0.33}, {"nucleus": "¹¹⁵In", "count": 1, "place_Å": "0.81 -1.45 3.10", "from_the_nearest_atom_with_the_most_spin_Å": 3.31, "neighbours": "6 O at 2.13 to 2.27 Å", "spin_on_each_atom": {"HSE06": -0.002, "DD-PBE0": -0.002, "r²SCAN": -0.001, "PBEsol": 0.0}, "spin_in_its_sphere_in_HSE06": {"s": -0.001, "p": -0.001}, "isotropic_a_MHz": {"HSE06": -5.99, "DD-PBE0": -5.76, "r²SCAN": -7.06, "PBEsol": -5.77}, "axial_b_MHz": {"HSE06": -0.1, "DD-PBE0": -0.1, "r²SCAN": -0.13, "PBEsol": -0.15}, "principal_values_in_HSE06_MHz": [-6.2, -5.94, -5.82], "axis_of_b_in_HSE06": "-0.62 0.10 0.77", "quadrupole_coupling_eQVzz/h_MHz": {"HSE06": -148, "DD-PBE0": -148, "r²SCAN": -140, "PBEsol": -140}, "η_in_HSE06": 0.99}], "agreement_between_methods": {"about": "Each is against HSE06. The overlap is 1 − Σ|s − s′|/Σ(|s| + |s′|) over all atoms, and is 1 where their spins are the same. The counts and the mean are over the shells above that have a principal value of 5 MHz or more in HSE06, and the mean is of the changes' sizes, in the principal value whose axis lies nearest to that of HSE06's largest. DD-PBE0 has nearly HSE06's share of exact exchange in this host, so their agreement is little test.", "DD-PBE0": {"overlap_of_the_atoms'_spins": 1.0, "shells_with_the_same_sign_of_a": "8 of 8", "same_strongest_shell": true, "mean_change_in_the_largest_principal_value_percent": 1}, "r²SCAN": {"overlap_of_the_atoms'_spins": 0.89, "shells_with_the_same_sign_of_a": "7 of 8", "same_strongest_shell": true, "mean_change_in_the_largest_principal_value_percent": 8}, "PBEsol": {"overlap_of_the_atoms'_spins": 0.77, "shells_with_the_same_sign_of_a": "7 of 8", "same_strongest_shell": true, "mean_change_in_the_largest_principal_value_percent": 31}}, "host_crystal": {"space_group": "P2/m", "primitive_cell_Å": ["6.6346 0.0248 0.0275", "-1.6479 2.8543 0.0000", "1.6985 0.9806 8.6074"], "supercell_matrix": [[-2, -3, 1], [0, 3, -1], [-1, -3, -1]], "nearest_image_Å": 13.2}, "run_times": ["a rough start in PBEsol or PBEsol+U, an HSE06 relaxation, and the couplings in HSE06 and then in the three other methods, in VASP (169 atoms): 7,299 s on 32 vCPUs (Intel Xeon)."]}